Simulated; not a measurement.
{"formula": "TiCoZn", "space_group": "P4mm", "property": "magnetic ground state among collinear orders", "method": {"name": "r²SCAN", "program": "dft", "known_error": "On metals of V to Ni other than oxides and halides in our tests, it told rightly whether a magnet has a net moment or is an antiferromagnet in 82 of 96, made strong magnets' net moments 14% too large on average, and gave moments to 13 of 22 that have no magnetic order. Its competing phases and elements may have used any of our builds. Put on one zero, their energies agreed within 0.13 meV per atom in nine of ten, but about one magnetic run in fifty ended in another state."}, "notes": ["The moments are spins alone, and a site's is that within a sphere whose radius is about 0.4 of its atom's shortest bond.", "A label such as Ti1 counts that element's sites, in the structure's order.", "The polarisation is averaged over about 0.1 eV.", "Moments that are too large can reverse the polarisation's sign, as they do in iron.", "r²SCAN puts the magnetic metals Cr, Fe and Co too low in energy beside many of their compounds, so one that has been made can seem unstable, most of all where that element is among its competing phases.", "In our tests r²SCAN made most magnetic metals' net moments too large, a few by over half. A weak moment can be several times too large, and even a large one may not be real."], "caution": "Some of these results are doubtful; see the notes after them.", "structure": {"cell": {"a": 2.945, "c": 9.338}, "sites": [["Ti", "1a", 0, 0, 0], ["Ti", "1a", 0, 0, 0.3279], ["Co", "1b", 0.5, 0.5, 0.1601], ["Co", "1b", 0.5, 0.5, 0.8542], ["Zn", "1a", 0, 0, 0.6978], ["Zn", "1b", 0.5, 0.5, 0.5276]], "relaxed_in": "r²SCAN", "starting_structure": "a calculated one from the Alexandria database"}, "values": {"magnetic_order": "ferrimagnetic", "kind_of_order_is_decided_in_this_method": true, "net_moment_μB_per_formula_unit": 0.45, "magnetisation_T": 0.13, "site_moments_μB": {"Ti1": 0.08, "Ti2": 0.39, "Co1": 1.33, "Co2": -1.1}, "spin_polarisation_at_fermi_level_percent": 43, "list_of_orders": [{"order": "the ground state's order (spins opposed in none of the Co1–Ti2 pairs at 2.59 Å, all of the Co1–Co2 pairs at 2.89 Å, all of the Co2–Ti2 pairs at 5.40 Å and all of the Co1–Co2 pairs at 6.54 Å)", "energy_meV_per_magnetic_atom": -29}, {"order": "spins opposed in none of the Co1–Ti2 pairs at 2.59 Å, none of the Co1–Co2 pairs at 2.89 Å, all of the Co2–Ti2 pairs at 5.40 Å and 1/5 of the Co1–Co2 pairs at 6.54 Å (0.3 μB on Ti)", "energy_meV_per_magnetic_atom": -21}, {"order": "spins opposed in none of the Co1–Ti2 pairs at 2.59 Å, all of the Co1–Co2 pairs at 2.89 Å, none of the Co2–Ti2 pairs at 5.40 Å and 4/5 of the Co1–Co2 pairs at 6.54 Å", "energy_meV_per_magnetic_atom": -2.3}, {"order": "parallel spins (0.2 μB on Ti)", "energy_meV_per_magnetic_atom": 0}]}, "ground_state": {"method": "r²SCAN", "program": "dft", "energy_above_hull_meV_per_atom": 64}, "notes_on_the_results": {"notes": ["By their coarse meshes of k-points, the list's energies can be several meV off.", "Spins are opposed in all of the Co1–Co2 pairs at 2.86 Å and in none of the Co1–Co1 pairs at 2.95 Å.", "This is the lowest state found from 15 collinear starts. The list's distances and energies, per Co, are from rougher runs with fewer k-points, on the structure relaxed from parallel spins. With the two compared states relaxed and with the full k-points, this state lies 31 meV per Co below parallel spins. The list leaves out further states, from +3.7 up."]}}